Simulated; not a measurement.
{"material": "amorphous SiO₂/largely crystalline HfO₂ with an oxide layer of 50% Gd and 50% Ti", "family": "dipole layers between amorphous silica and largely crystalline hafnia", "design": {"dopant": "Gd", "codopant": "Ti", "share": 50}, "added_cations_1e14_per_cm2": {"Gd": 3.63, "Ti": 3.63}, "method": "Learned potentials made this structure. NEP89 quenched the two films, and PET-MAD relaxed them, and then, with every mass set to 25 u, melted the middle of the stack at 5000 K, held it at 3200 K for 4.5 ps, cooled it to 1400 K in 9 ps and then to 100 K, and relaxed it. r²SCAN in VASP at 420 eV (PAW, Γ point, dipole correction) then relaxed it for up to 12 steps, towards 0.12 eV/Å. Atoms tagged 0 stayed where the potentials put them, and those tagged 2 moved as one body. A threshold shift is the vacuum step of a blank, which is the same stack with a layer of HfO₂, less this stack's. The learned potential is poor for open 4f shells, so it melted Y in place of Gd, and only the DFT relaxation tells the two apart. There Gd is trivalent, with its 4f electrons held in the core, so their levels are left out of the gap. Our DFT code has no PAW file of Eu, Gd or Yb with 4f in the core, so VASP calculated these cells. The undoped ones are our DFT code's.", "check_against_measurements": "This method missed its check: for six elements, differences between mean shifts were 0.32 V off, where 0.25 was allowed and predicting no change gives 0.44. That supports a large change's direction, and not its size. The other quantities are unchecked. Measured with Gd alone, in other stacks: about −0.35 V from a cap of unknown dose, though +0.11 V without the gate's silicon overlayer (Caraveo-Frescas et al., Applied Physics Letters, 2012). Measured with Ti alone, in other stacks: about +0.25 V for 1 nm of its oxide (Maeng et al., Applied Physics Letters 96, 082905, 2010).", "limits": "There is no silicon channel, gate metal or fixed charge, and the layer was put at the interface by hand. The potentials have no explicit long-range electrostatics. PET-MAD's energies favour large dipoles more than r²SCAN's do, so it probably exaggerates differences between layers. The slab's free faces can set its gap. The melt's height is fixed by an assumed volume for each oxide, which the added thickness mostly repeats.", "note": "This is one small glass. Its step scatters from glass to glass by 0.6 to 1.2 V, depending on the layer, so only the mean of many is a prediction. A state's shares are of its weight inside VASP's PAW spheres, and another division would give other shares.", "zero_of_the_shifts": "The blank only adds HfO₂ to HfO₂, which should shift nothing, yet its vacuum step lies 0.26 ± 0.05 V from that of the stack with no layer, for an unknown cause. So the zero of these shifts is unsure by about that much, and those from the blank were mostly more negative than the measured ones.", "threshold_shift_of_all_cells_V": {"mean": -0.309, "standard_error": 0.072, "cells": 126, "mean_from_the_stack_with_no_layer": -0.04}, "r2SCAN": {"vacuum_step_hafnia_less_silica_eV": -0.319, "slab_gap_eV": 2.33, "highest_filled_state_shares": {"Si": 0.0, "O": 0.94, "Hf": 0.06, "Ti": 0.0, "Gd": 0.0}, "lowest_empty_state_shares": {"Si": 0.0, "O": 0.11, "Hf": 0.01, "Ti": 0.86, "Gd": 0.02}, "threshold_shift_V": -1.763, "largest_force_left_eV_per_angstrom": 0.211, "dopants": {"Gd": {"effective_coordination_number": 5.07, "oxygen_bond_angstrom": 2.266, "share_of_its_oxygens_on_Si": 0.61, "share_of_its_oxygens_on_Hf": 0.33}, "Ti": {"effective_coordination_number": 4.23, "oxygen_bond_angstrom": 1.88, "share_of_its_oxygens_on_Si": 0.33, "share_of_its_oxygens_on_Hf": 0.61}}, "Si_O_Si_bridges": 41, "oxygens_on_one_Si": 15, "O_O_bonds": 0}, "structure_from_the_learned_potentials": {"cell_angstrom": [10.5, 10.5, 29.0], "elements": "Si Si Si O O Si O Si O O O O O Si O Si O Si O O O Si O O Si O O O O O Si Si Si O Si Si O Si O O O O Si O Si O O O O O Si Si O O O Si Si O O O Si O O Si O O O O O O O O Hf O O O Hf O O O O O O O O O O O Hf Hf O O O O Hf O Hf Hf Hf Hf Hf O O O O Hf O Hf O Hf Hf O O O O Hf O O Hf O Hf Hf Hf O O Hf Hf O Hf Hf O O O O Hf O O O O O O O O O Ti Gd O O Gd O O O O O Ti O O O Ti O Gd Gd Ti O O O", "tags": "1000001001111010101000100000111111001100000110100011111111101111011010001222122122122221111112211121212112121222112111222112211122122121112212211111111111111111111111", "positions_angstrom": [[3.441, 4.796, 11.171], [4.351, 6.326, 8.84], [2.448, 8.462, 7.991], [2.838, 4.144, 6.151], [7.627, 9.33, 5.293], [5.653, 1.527, 7.74], [5.137, 0.77, 9.064], [7.677, 0.293, 5.988], [6.146, 0.677, 6.421], [2.701, 5.265, 12.568], [7.085, 6.086, 13.508], [3.787, 6.21, 10.369], [9.203, 3.154, 17.514], [7.079, 5.138, 6.093], [5.788, 10.279, 12.794], [1.261, 4.443, 6.401], [2.297, 4.048, 10.27], [0.442, 7.311, 6.342], [4.753, 9.102, 10.595], [1.574, 8.473, 6.608], [0.241, 3.421, 5.6], [9.214, 2.897, 5.916], [8.919, 1.784, 11.96], [8.537, 1.519, 5.257], [8.112, 7.9, 5.923], [5.745, 7.101, 8.682], [7.882, 7.853, 7.544], [10.353, 6.924, 7.793], [10.229, 3.603, 10.376], [2.317, 1.08, 13.192], [0.148, 7.428, 9.286], [9.475, 0.475, 11.077], [8.485, 7.985, 11.139], [0.593, 6.07, 10.153], [7.291, 6.694, 8.533], [4.309, 4.074, 6.83], [9.318, 5.48, 15.195], [5.572, 8.889, 11.996], [3.362, 9.729, 8.339], [4.557, 2.524, 7.142], [8.149, 4.062, 5.532], [8.451, 0.153, 7.406], [8.473, 1.536, 8.274], [9.703, 8.451, 10.086], [4.072, 10.267, 9.707], [7.405, 5.312, 7.685], [1.489, 8.336, 9.284], [3.285, 7.091, 7.905], [7.002, 2.208, 8.344], [9.685, 7.836, 5.489], [5.04, 7.77, 14.633], [9.738, 3.215, 11.886], [8.081, 6.704, 9.95], [4.281, 3.725, 14.701], [0.228, 5.62, 17.591], [0.952, 4.738, 18.799], [2.005, 0.08, 11.873], [9.117, 0.98, 9.618], [1.522, 3.331, 18.172], [4.376, 4.826, 8.264], [1.1, 1.932, 14.002], [4.737, 3.97, 11.496], [0.494, 2.918, 12.843], [0.885, 4.486, 9.637], [0.984, 4.418, 8.021], [3.066, 0.52, 10.728], [2.043, 9.058, 12.325], [9.368, 2.627, 7.514], [6.256, 0.749, 15.417], [7.318, 6.586, 5.359], [1.026, 5.926, 5.763], [5.529, 4.662, 5.904], [6.311, 10.026, 19.564], [3.773, 6.465, 21.921], [6.26, 1.219, 23.68], [3.773, 9.965, 21.922], [9.014, 2.75, 19.396], [6.303, 6.466, 21.723], [1.056, 6.461, 21.744], [10.273, 4.413, 19.901], [6.259, 4.717, 23.677], [3.461, 1.212, 23.74], [4.996, 1.135, 20.093], [8.7, 8.213, 23.743], [1.015, 4.712, 23.7], [6.26, 8.222, 23.673], [9.03, 2.958, 21.928], [4.379, 9.091, 15.415], [9.004, 8.325, 18.503], [6.547, 9.596, 16.314], [5.115, 9.767, 17.885], [3.292, 1.082, 16.132], [10.339, 10.165, 17.861], [6.302, 9.972, 21.719], [2.312, 6.462, 23.323], [10.328, 8.495, 19.971], [3.442, 7.109, 19.114], [4.852, 4.972, 16.578], [10.147, 1.21, 22.223], [3.169, 9.664, 17.075], [7.553, 9.964, 23.308], [5.15, 6.309, 18.073], [1.057, 9.964, 21.742], [1.396, 6.37, 14.412], [9.921, 7.977, 16.628], [2.312, 2.961, 23.323], [5.004, 8.036, 20.081], [10.144, 4.71, 22.226], [2.674, 5.091, 16.321], [7.553, 6.463, 23.31], [2.312, 9.963, 23.324], [9.029, 9.961, 21.926], [7.476, 8.214, 19.9], [4.542, 6.265, 14.98], [6.304, 2.962, 21.72], [5.804, 2.954, 19.6], [8.086, 6.512, 18.163], [7.678, 9.755, 17.988], [7.552, 2.96, 23.309], [3.46, 8.212, 23.74], [4.891, 4.715, 22.204], [8.585, 4.94, 16.957], [1.194, 6.974, 16.299], [1.057, 2.957, 21.741], [3.775, 2.964, 21.924], [0.982, 10.169, 19.613], [6.568, 6.332, 19.624], [7.449, 4.243, 19.331], [4.89, 8.216, 22.202], [4.892, 1.215, 22.203], [2.513, 8.91, 19.096], [1.016, 8.214, 23.7], [8.699, 4.71, 23.741], [6.732, 4.583, 16.254], [10.146, 8.213, 22.225], [2.197, 5.617, 19.328], [7.36, 1.534, 19.406], [4.49, 3.185, 17.868], [1.016, 1.214, 23.7], [8.702, 1.209, 23.742], [1.754, 3.068, 14.953], [9.03, 6.462, 21.931], [3.459, 4.714, 23.738], [2.938, 7.513, 17.179], [2.616, 4.67, 14.595], [4.581, 1.325, 14.239], [8.533, 9.912, 15.379], [8.77, 4.325, 12.499], [5.898, 4.316, 13.246], [5.096, 4.812, 20.148], [0.557, 0.471, 11.284], [6.558, 7.981, 15.168], [0.112, 0.916, 14.75], [6.398, 2.328, 13.43], [10.256, 9.897, 16.054], [10.241, 1.247, 20.088], [2.436, 0.782, 18.463], [6.924, 8.119, 11.585], [2.852, 2.267, 17.531], [1.494, 9.133, 15.858], [1.376, 7.098, 12.348], [7.701, 0.628, 13.624], [8.75, 5.885, 13.522], [9.451, 7.234, 12.332], [8.67, 9.778, 11.795], [4.766, 7.901, 13.02]]}, "structure_after_r2SCAN": {"cell_angstrom": [10.5, 10.5, 29.0], "elements": "Si Si Si O O Si O Si O O O O O Si O Si O Si O O O Si O O Si O O O O O Si Si Si O Si Si O Si O O O O Si O Si O O O O O Si Si O O O Si Si O O O Si O O Si O O O O O O O O Hf O O O Hf O O O O O O O O O O O Hf Hf O O O O Hf O Hf Hf Hf Hf Hf O O O O Hf O Hf O Hf Hf O O O O Hf O O Hf O Hf Hf Hf O O Hf Hf O Hf Hf O O O O Hf O O O O O O O O O Ti Gd O O Gd O O O O O Ti O O O Ti O Gd Gd Ti O O O", "tags": "1000001001111010101000100000111111001100000110100011111111101111011010001222122122122221111112211121212112121222112111222112211122122121112212211111111111111111111111", "positions_angstrom": [[3.419, 4.796, 11.163], [4.351, 6.326, 8.84], [2.448, 8.462, 7.991], [2.838, 4.144, 6.151], [7.627, 9.33, 5.293], [5.653, 1.527, 7.74], [5.129, 0.781, 9.062], [7.677, 0.293, 5.988], [6.146, 0.677, 6.421], [2.545, 5.239, 12.496], [7.0, 6.136, 13.196], [3.791, 6.206, 10.37], [8.803, 3.017, 17.309], [7.079, 5.138, 6.093], [5.746, 10.268, 12.701], [1.261, 4.443, 6.401], [2.348, 4.039, 10.195], [0.442, 7.311, 6.342], [4.691, 9.076, 10.53], [1.574, 8.473, 6.608], [0.241, 3.421, 5.6], [9.214, 2.897, 5.916], [9.027, 1.832, 12.006], [8.537, 1.519, 5.257], [8.112, 7.9, 5.923], [5.745, 7.101, 8.682], [7.882, 7.853, 7.544], [10.353, 6.924, 7.793], [10.342, 3.531, 10.397], [2.115, 1.043, 13.189], [0.132, 7.422, 9.28], [9.464, 0.512, 11.08], [8.467, 8.036, 11.103], [0.564, 6.048, 10.132], [7.291, 6.694, 8.533], [4.309, 4.074, 6.83], [8.905, 5.316, 15.131], [5.531, 8.87, 11.914], [3.362, 9.729, 8.339], [4.557, 2.524, 7.142], [8.149, 4.062, 5.532], [8.451, 0.153, 7.406], [8.473, 1.536, 8.274], [9.7, 8.474, 10.052], [4.053, 10.29, 9.7], [7.405, 5.312, 7.685], [1.492, 8.308, 9.286], [3.285, 7.091, 7.905], [7.002, 2.208, 8.344], [9.685, 7.836, 5.489], [4.846, 7.647, 14.502], [9.827, 3.261, 11.916], [8.108, 6.707, 9.928], [3.8, 3.612, 14.504], [-0.164, 5.5, 17.388], [0.56, 4.65, 18.608], [1.952, 0.076, 11.829], [9.044, 1.018, 9.645], [1.193, 3.264, 18.018], [4.376, 4.826, 8.264], [0.882, 1.769, 14.057], [4.671, 3.947, 11.568], [0.538, 3.053, 13.023], [0.916, 4.472, 9.625], [0.984, 4.418, 8.021], [3.085, 0.554, 10.761], [2.041, 9.068, 12.287], [9.368, 2.627, 7.514], [6.045, 0.695, 15.335], [7.318, 6.586, 5.359], [1.026, 5.926, 5.763], [5.529, 4.662, 5.904], [5.901, 9.947, 19.341], [3.367, 6.405, 21.652], [5.854, 1.159, 23.411], [3.367, 9.905, 21.654], [8.588, 2.645, 19.184], [5.896, 6.406, 21.454], [0.649, 6.401, 21.475], [9.841, 4.335, 19.672], [5.853, 4.656, 23.409], [3.054, 1.151, 23.472], [4.57, 1.069, 19.824], [8.294, 8.153, 23.475], [0.608, 4.652, 23.432], [5.854, 8.162, 23.404], [8.623, 2.898, 21.66], [4.123, 8.954, 15.221], [8.596, 8.23, 18.317], [6.212, 9.498, 16.164], [4.734, 9.652, 17.679], [3.157, 0.901, 15.9], [9.891, 10.029, 17.663], [5.896, 9.912, 21.45], [1.906, 6.402, 23.055], [9.942, 8.433, 19.739], [3.034, 7.062, 18.93], [4.394, 4.912, 16.448], [9.741, 1.15, 21.955], [2.835, 9.578, 16.832], [7.147, 9.903, 23.039], [4.744, 6.247, 17.878], [0.65, 9.903, 21.474], [0.908, 6.174, 14.223], [9.595, 7.829, 16.462], [1.905, 2.901, 23.054], [4.608, 7.993, 19.843], [9.738, 4.65, 21.957], [2.27, 5.032, 16.059], [7.146, 6.403, 23.042], [1.905, 9.902, 23.055], [8.623, 9.901, 21.658], [7.082, 8.124, 19.686], [4.3, 6.149, 14.782], [5.898, 2.901, 21.452], [5.36, 2.874, 19.33], [7.691, 6.432, 17.961], [7.294, 9.693, 17.834], [7.146, 2.899, 23.041], [3.054, 8.152, 23.471], [4.485, 4.655, 21.936], [8.102, 4.793, 16.833], [0.841, 6.807, 16.128], [0.651, 2.896, 21.473], [3.369, 2.904, 21.656], [0.588, 10.1, 19.352], [6.172, 6.255, 19.39], [7.012, 4.167, 18.984], [4.484, 8.156, 21.933], [4.486, 1.155, 21.935], [2.134, 8.875, 18.863], [0.61, 8.154, 23.432], [8.292, 4.649, 23.473], [6.26, 4.486, 16.022], [9.739, 8.153, 21.957], [1.794, 5.57, 19.102], [6.928, 1.476, 19.185], [4.04, 3.137, 17.583], [0.61, 1.154, 23.432], [8.296, 1.149, 23.474], [1.439, 2.724, 15.258], [8.624, 6.402, 21.663], [3.053, 4.654, 23.47], [2.572, 7.394, 16.991], [2.13, 4.422, 14.378], [4.453, 1.267, 14.031], [8.197, 9.72, 15.254], [8.879, 4.426, 12.387], [5.719, 4.403, 13.416], [4.704, 4.728, 19.896], [0.556, 0.477, 11.148], [6.315, 7.794, 15.159], [-0.288, 0.766, 14.492], [6.312, 2.394, 13.451], [9.919, 9.678, 15.887], [9.831, 1.167, 19.828], [1.866, 0.664, 17.979], [6.895, 8.188, 11.438], [2.379, 2.202, 17.1], [1.172, 8.979, 15.62], [1.26, 7.112, 12.257], [7.662, 0.709, 13.648], [8.666, 5.931, 13.44], [9.406, 7.324, 12.309], [8.656, 9.815, 11.772], [4.721, 7.839, 12.882]]}, "run_times": ["melt and quench of 2 cells with the learned potential PET-MAD, 64 runs (166 atoms): 3,699 to 5,642 s each on 4 vCPUs (AMD EPYC).", "r²SCAN relaxation in VASP, 128 runs (166 atoms): 1,316 to 18,866 s each on 16 vCPUs (AMD EPYC, Intel Xeon).", "HSE06 single point in VASP, 4 runs (166 atoms): 1,279 to 2,992 s each on 16 vCPUs (AMD EPYC, Intel Xeon)."]}